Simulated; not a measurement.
{"material": "amorphous Zn₇₅Sn₁₆In₉ oxide", "family": "amorphous oxide semiconductors", "design": {"base": "Zn", "second": "In", "second_percent": 9, "third": "Sn", "third_percent": 16, "fourth": null, "fourth_percent": 0}, "nominal_atomic_percent": {"In": 4.08, "O": 54.65, "Sn": 7.26, "Zn": 34.01}, "method": "One cell of this glass, which learned potentials quenched from the melt and DFT then relaxed. One cell's values scatter about the glass's. Springs kept the hot anions from pairing. So fast a quench leaves more disorder than a real glass has, and the composition may really crystallise or unmix. VASP then calculated the cells in r²SCAN+rVV10 at one k-point, without spin. A cell counts as relaxed if no force is over 0.15 eV/Å. A learned potential proposes how the ions follow a strain or a field, and directions in which it slides are pinned. That can leave one cell's modulus a fifth too high. The moduli are Voigt's averages, an upper bound. Neighbours are counted within 1.32 times the cation's usual distance to its three nearest anions, and their means are over the cations. The mean bond length averages each kind of bond's median. The formation energy is from the elements' crystals and molecules, whose runs had their own cutoff and k-meshes, with no correction. The electrons' responses are plain r²SCAN's. The spectrum is of independent electrons on a finer mesh, with the empty bands raised by HSE06's shift. Tauc's line is fitted where α is 30,000 to 200,000 per cm, and no gap is given where it ends well below the cells' lowest transitions. The index is at 633 nm, from ε∞ in a finite field, with that spectrum's dispersion.", "check_against_measurements": {"summary": "Against measurements on dense films and bulk glasses of oxides and oxynitrides, this method's mean error, and its root-mean-square error in a change, were: density 1% low and 5% (45 cases); Young's modulus 18% low and 21% (29 cases); index 1% high and 3% (34 cases); dielectric constant κ 3% low and 37% (76 cases); Tauc gap 13% low and 23% (31 cases, and 1 with no value). Over amorphous materials of all sorts, they were 1% high and 2% for 50 bond lengths, and 1% high and 13% for 53 coordination numbers. No formation energy or thermal conductivity was compared.", "properties": {"density": {"bar": "met", "least_change_taken_as_resolved": "12%"}, "Young's modulus": {"bar": "missed, with an error in a change of 21% (23% among films), against a bar of 11% and 64% for predicting no change", "least_change_taken_as_resolved": "26%"}, "refractive index": {"bar": "missed, with an error in a change of 4.1% among films, against a bar of 3.5% and 19% for predicting no change", "least_change_taken_as_resolved": "7%"}, "dielectric constant κ": {"bar": "missed, with an error in a change of 37% (45% among films), against a bar of 15% and 90% for predicting no change", "least_change_taken_as_resolved": "57%"}, "mean bond length": {"bar": "missed, with an error in a change of 2.7% among films, against a bar of 2% and 22% for predicting no change", "least_change_taken_as_resolved": "4%"}, "mean coordination number": {"bar": "missed, with an error in a change of 13% (15% among films), against a bar of 10% and 69% for predicting no change", "least_change_taken_as_resolved": "17%"}}}, "atoms_in_the_cell": {"In": 4, "O": 53, "Sn": 7, "Zn": 33}, "density_g_per_cm3": 5.692, "youngs_modulus_gpa": 98.601, "mean_coordination": 4.5, "mean_bond_length_angstrom": 2.015, "formation_energy_ev_per_atom": -1.619, "bulk_modulus_gpa": 105.65, "shear_modulus_gpa": 36.669, "failures": [], "structure_from_the_learned_potential": {"cubic_cell_side_angstrom": 10.803, "positions_angstrom": {"In": [[9.398, 0.855, 0.096], [6.487, 0.198, 2.551], [5.36, 7.014, 5.979], [0.744, 2.842, 4.685]], "O": [[10.769, 3.039, 6.651], [7.621, 3.375, 3.53], [0.13, 1.838, 1.147], [10.699, 4.176, 3.388], [6.748, 10.021, 8.035], [0.98, 5.277, 0.667], [0.225, 0.277, 9.395], [5.136, 9.704, 0.076], [3.203, 10.424, 8.139], [4.765, 5.242, 6.978], [8.792, 3.976, 0.688], [3.315, 7.367, 5.415], [8.555, 6.672, 4.014], [4.473, 10.433, 2.706], [6.929, 8.648, 5.357], [3.413, 2.959, 7.702], [2.143, 4.302, 5.434], [7.295, 6.59, 6.921], [5.244, 1.739, 9.448], [1.299, 8.697, 7.776], [3.27, 4.841, 2.726], [1.071, 6.994, 3.328], [9.387, 8.108, 7.762], [7.826, 1.335, 1.392], [5.439, 2.058, 1.851], [3.125, 2.804, 0.849], [6.032, 4.915, 1.406], [2.059, 8.412, 10.789], [6.604, 4.342, 9.231], [1.834, 9.829, 2.58], [9.92, 9.06, 4.976], [4.388, 7.907, 7.834], [10.62, 1.078, 4.082], [4.052, 5.265, 9.994], [7.763, 3.981, 6.061], [2.406, 1.757, 3.608], [8.585, 9.868, 10.302], [4.423, 10.171, 5.652], [6.034, 1.518, 6.808], [7.312, 9.142, 2.206], [8.647, 1.946, 9.18], [7.278, 0.551, 4.544], [3.653, 7.42, 1.825], [0.774, 3.055, 9.253], [9.496, 0.224, 6.959], [6.769, 7.424, 9.925], [2.694, 0.241, 0.124], [9.462, 5.293, 8.697], [5.917, 6.326, 4.057], [1.619, 5.705, 8.241], [1.777, 9.914, 5.383], [4.894, 2.979, 4.521], [10.259, 6.196, 5.994]], "Sn": [[7.185, 3.267, 1.648], [3.063, 8.979, 6.639], [3.463, 9.346, 1.3], [8.746, 7.621, 5.847], [6.328, 10.438, 6.102], [1.773, 9.875, 9.478], [3.836, 2.91, 2.822]], "Zn": [[7.163, 8.915, 0.343], [0.856, 8.807, 3.943], [7.473, 5.06, 4.352], [2.405, 5.909, 4.368], [5.936, 5.766, 10.481], [10.352, 1.751, 8.089], [3.951, 3.763, 5.97], [8.463, 3.852, 9.601], [0.395, 4.95, 9.665], [6.932, 1.306, 8.62], [7.021, 7.801, 3.403], [5.457, 8.897, 9.124], [9.508, 4.509, 6.766], [2.863, 4.722, 0.612], [10.374, 5.93, 3.939], [1.635, 3.808, 7.514], [0.913, 0.732, 2.531], [4.454, 1.172, 0.256], [4.82, 6.043, 2.493], [10.526, 3.811, 1.559], [8.791, 9.874, 8.421], [6.616, 4.719, 7.367], [3.501, 6.142, 8.325], [6.745, 2.515, 5.1], [4.676, 3.595, 9.154], [4.192, 1.222, 7.785], [9.202, 0.234, 4.909], [1.707, 6.955, 1.456], [0.184, 9.905, 6.536], [0.318, 6.962, 7.62], [8.178, 6.832, 8.748], [1.597, 2.01, 10.631], [3.152, 10.75, 4.121]]}}, "structure_relaxed_by_dft": {"cubic_cell_side_angstrom": 10.781, "positions_angstrom": {"In": [[9.394, 0.852, 0.084], [6.474, 0.195, 2.535], [5.348, 7.005, 5.975], [0.751, 2.829, 4.674]], "O": [[10.754, 3.022, 6.631], [7.627, 3.352, 3.516], [0.139, 1.834, 1.13], [10.679, 4.158, 3.381], [6.733, 10.009, 8.028], [0.963, 5.275, 0.674], [0.212, 0.267, 9.346], [5.123, 9.699, 0.085], [3.192, 10.406, 8.122], [4.759, 5.233, 6.965], [8.778, 3.984, 0.692], [3.308, 7.355, 5.397], [8.53, 6.649, 4.004], [4.467, 10.399, 2.713], [6.906, 8.622, 5.354], [3.406, 2.955, 7.697], [2.138, 4.292, 5.423], [7.277, 6.566, 6.913], [5.25, 1.737, 9.436], [1.293, 8.678, 7.76], [3.248, 4.835, 2.723], [1.064, 6.993, 3.32], [9.367, 8.088, 7.743], [7.812, 1.321, 1.361], [5.433, 2.048, 1.852], [3.137, 2.807, 0.835], [6.018, 4.9, 1.416], [2.042, 8.39, 10.765], [6.585, 4.331, 9.234], [1.819, 9.807, 2.567], [9.888, 9.043, 4.969], [4.378, 7.895, 7.82], [10.602, 1.072, 4.071], [4.037, 5.268, 9.988], [7.748, 3.961, 6.054], [2.403, 1.755, 3.596], [8.606, 9.827, 10.291], [4.415, 10.143, 5.643], [6.02, 1.522, 6.79], [7.308, 9.122, 2.205], [8.636, 1.943, 9.161], [7.254, 0.543, 4.522], [3.644, 7.402, 1.815], [0.766, 3.05, 9.239], [9.442, 0.231, 6.931], [6.749, 7.416, 9.908], [2.686, 0.239, 0.115], [9.446, 5.286, 8.676], [5.898, 6.305, 4.061], [1.618, 5.692, 8.229], [1.765, 9.907, 5.38], [4.892, 2.976, 4.506], [10.244, 6.181, 5.969]], "Sn": [[7.177, 3.253, 1.638], [3.05, 8.962, 6.624], [3.45, 9.328, 1.306], [8.722, 7.597, 5.835], [6.318, 10.419, 6.089], [1.763, 9.854, 9.456], [3.833, 2.909, 2.807]], "Zn": [[7.167, 8.899, 0.34], [0.833, 8.801, 3.939], [7.448, 5.034, 4.342], [2.389, 5.905, 4.36], [5.915, 5.765, 10.473], [10.333, 1.749, 8.059], [3.951, 3.757, 5.958], [8.45, 3.846, 9.582], [0.391, 4.948, 9.649], [6.928, 1.308, 8.593], [7.003, 7.777, 3.392], [5.443, 8.89, 9.109], [9.495, 4.494, 6.746], [2.853, 4.731, 0.629], [10.35, 5.915, 3.917], [1.637, 3.798, 7.496], [0.907, 0.732, 2.514], [4.473, 1.135, 0.254], [4.803, 6.036, 2.5], [10.518, 3.805, 1.548], [8.776, 9.851, 8.404], [6.604, 4.7, 7.368], [3.498, 6.128, 8.313], [6.741, 2.502, 5.091], [4.654, 3.585, 9.166], [4.191, 1.219, 7.777], [9.17, 0.234, 4.881], [1.675, 6.964, 1.444], [0.167, 9.894, 6.528], [0.328, 6.941, 7.584], [8.155, 6.816, 8.736], [1.623, 2.017, 10.601], [3.142, 10.734, 4.125]]}}, "run_times": ["melt and quench on the learned potential PET-MAD-S 1.6 (with VASP's single points, to correct its pressure), 6 runs (97 to 99 atoms): 3,834 to 16,835 s each on 16 vCPUs (AMD EPYC).", "r²SCAN+rVV10 relaxation in VASP, 6 runs (97 to 99 atoms): 891 to 2,934 s each on 16 vCPUs (AMD EPYC).", "r²SCAN response to a field in VASP, 4 runs (97 to 99 atoms): 1,453 to 3,659 s each on 16 vCPUs (AMD EPYC, Intel Xeon).", "r²SCAN+rVV10 force constants in VASP, 4 runs (97 to 99 atoms): 1,601 to 2,633 s each on 16 vCPUs (AMD EPYC, Intel Xeon).", "r²SCAN+rVV10 elastic constants in VASP, 6 runs (97 to 99 atoms): 2,779 to 5,379 s each on 16 vCPUs (AMD EPYC).", "HSE06 levels in VASP, 4 runs (97 to 99 atoms): 184 to 497 s each on 16 vCPUs (Intel Xeon).", "r²SCAN optical spectrum in VASP, 4 runs (97 to 99 atoms): 1,256 to 2,677 s each on 16 vCPUs (AMD EPYC, Intel Xeon)."]}